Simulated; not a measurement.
{"formula": "BiInTe2", "space_group": "R3m", "property": "point defect", "of": {"defect": "N on Te's site", "site": ["Te", "3a", 0, 0, 0.4075]}, "method": {"name": "HSE06 supercell at one k-point, with the atoms held where r²SCAN+rVV10 left them after a search in PBEsol, and corrected for its size", "program": "VASP 6.6.1, with our DFT code for the band gap and the permittivities, and pydefect 0.10.1 for the correction", "known_error": "Only two deep acceptors' levels were checked, which were 0.06 and 0.13 eV deeper than measured; those tests had no host whose gap r²SCAN closes."}, "notes": ["A shallow level's depth isn't the hybrid's own, since the model takes its mass and permittivity from the study in r²SCAN."], "caution": "Some of these results are doubtful; see the notes after them.", "values": {"host_band_gap_eV": 0.15, "stable_charges": [0, -1], "transition_levels": [{"charges": "0/-1", "above_valence_band_eV": 0.0, "below_conduction_band_eV": 0.15, "kind": "shallow acceptor"}]}, "structure": {"cell": {"a": 4.412, "c": 24.324}, "sites": [["Bi", "3a", 0, 0, 0], ["In", "3a", 0, 0, 0.1724], ["Te", "3a", 0, 0, 0.4075], ["Te", "3a", 0, 0, 0.5879]], "relaxed_in": "r²SCAN+rVV10", "starting_structure": "a calculated one from the Alexandria database"}, "ground_state": {"method": "r²SCAN+rVV10", "program": "our DFT code", "energy_above_hull_meV_per_atom": 90, "magnetic_order": "none"}, "notes_on_the_results": {"notes": ["The perfect crystal gains by a distortion that a defect or a carrier set off in another calculation, so it is probably unstable at 0 K, and these numbers are for the undistorted form.", "Charges from +1 to −1 were calculated, in a supercell of 48 atoms whose images lie 12.3 Å apart. There, at one mean-value k-point, away from Γ, VASP relaxed ten defect structures with PBEsol, and then, with r²SCAN+rVV10, the best at each charge that the defect held. A relaxation stops, often at its first step in the second functional, once it is predicted to gain under 4 meV more in the first or 8 meV in the second, and that gain is counted. One that runs out of steps may have up to 50 meV left. The size correction (after Kumagai and Oba) uses a static permittivity of 74 to 154 by axis, from our DFT code's perturbation theory with r²SCAN. That functional gives this crystal next to no gap, so the permittivity is a rough one, from a coarse k-mesh that avoids the points of high symmetry. Of two sites it is on the one that is lowest at a charge of −1, by 0.12 eV in PBEsol. Its other charges were started only there, and on another site its levels may differ.", "VASP then ran HSE06 on two of the defect's structures and on the perfect cell, with the atoms held. Those are the states that were stable in r²SCAN or might become so, and the hybrid hasn't tested any other charge. The valence-band top is the perfect cell's highest level, moved by r²SCAN's step from its k-point to the true top, and the gap of 0.1 eV is HSE06's by our DFT code. Spin–orbit coupling is left out, and may narrow that gap by up to about 1 eV.", "As the Fermi level rises through the gap, the defect's charge goes from 0 to −1. (0/−1) is shallow: no deeper state of its hole was found, and a hydrogen-like model with a calculated band mass of 0.11 free-electron masses binds it by under 0.01 eV. No positive state was found to be stable in the gap.", "Counting from the valence-band top, the study from r²SCAN+rVV10's energies, in the same gap, has (0/−1) shallow, under 0.01 eV from the valence-band top by a hydrogen-like model.", "At a charge of −1, it has 3 Bi at 2.29 to 2.34 Å and 1 In at 2.33 Å, where Te had 3 Bi at 3.12 Å and 3 In at 3.49 Å (of which 2 In are now 4.42 Å away), and lies 1.1 Å off the site, and one In atom has moved 2.2 Å towards the defect's site.", "In HSE06 some of the charge is in a band at a charge of 0, so that state is left out.", "These further numbers aren't settled. A state at a charge of 0 isn't counted, since some of the charge is in a band. If it is counted, then by HSE06's own states, at 0 and −1, (0/−1) lies 0.41 eV inside the valence band. The energy of so spread a hole depends on the cell. At its one k-point, the perfect crystal's highest filled level lies 0.43 eV below the valence-band top, and the hole gains up to 0.08 eV by exchange with itself.", "With so narrow a gap in r²SCAN the bands are far from parabolic, so the band mass is rough, and so is a shallow level's depth. Only the nearest neighbours are listed, so longer bonds may be left out.", "In r²SCAN+rVV10 the crystal's bands meet or nearly do, so its step to the valence-band top is rough.", "The remaining notes are on the crystal's structure and ground state.", "Another structure of this formula, one built by analogy with a form of TlBiTe₂, in space group R-3m, lies 45 meV per atom below the crystal.", "The ground state's bands, in r²SCAN+rVV10, touch or overlap only slightly, and that functional can close a real gap."]}, "run_times": {"this_property": ["Our DFT code, r²SCAN single point, 2 runs (4 atoms): 5 s (75 k-points) and 28 s (1,728 k-points) on 4 vCPUs (AMD EPYC).", "Our DFT code, r²SCAN single point with band energies, 3 runs (4 atoms): from 10 s (392 k-points, bands at 11 k-points) to 20 s (392 k-points, bands at 181 k-points) on 4 vCPUs, summing to 42 s.", "Our DFT code, r²SCAN single point with band energies (4 atoms, 392 k-points, bands at 612 k-points): 17 s on 16 vCPUs (AMD EPYC).", "Our DFT code, HSE06 single point with band energies, 3 runs (4 atoms, 108 k-points): from 23 s (bands at 3 k-points) to 55 s (bands at 6 k-points) on 16 vCPUs (Intel Xeon), summing to 1.9 min.", "Our DFT code, r²SCAN DFPT permittivity and Born charges with their ground state (4 atoms, 64 k-points): 2.5 min on 4 vCPUs (Intel Xeon).", "Our DFT code, r²SCAN DFPT Γ-point phonons with their ground state (4 atoms, 64 k-points): 5.5 min on 4 vCPUs (Intel Xeon).", "pydefect, finite-size charge corrections, 10 runs: 2 to 3 s each on 4 vCPUs, summing to 22 s.", "Its runs, timed or not, include those on the perfect crystal, and the semilocal search for the defect's structures."]}}